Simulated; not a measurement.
{"formula": "MgIrPtGa", "space_group": "F-43m", "property": "plasma frequency and Fermi velocity", "method": {"name": "r²SCAN", "program": "The DFT code and BoltzTraP2 26.3.1", "known_error": "In our tests on 28 metals, its plasma frequencies missed the measured ones by 13% in the median and were mostly too high, most of all in the magnets Fe and FeSn, at 1.7 and 2.6 times the measured."}, "notes": ["BoltzTraP2 interpolated the bands from 286 irreducible k-points. The sums over the Fermi surface are at 300 K, without spin–orbit coupling. The plasma frequency is Drude's, unscreened. All electrons are taken to have one mean free path λ, which isn't calculated. Correlations that make electrons heavier are left out."], "structure": {"cell": {"a": 6.132}, "sites": [["Mg", "4a", 0, 0, 0], ["Ir", "4c", 0.25, 0.25, 0.25], ["Pt", "4d", 0.75, 0.75, 0.75], ["Ga", "4b", 0.5, 0.5, 0.5]], "relaxed_in": "r²SCAN", "starting_structure": "a calculated one from the Alexandria database"}, "values": {"plasma_frequency_eV": 5.47, "rms_fermi_velocity_1e5_m_per_s": 6.61, "resistivity_times_mean_free_path_1e-16_ohm_m2": 14.1}, "ground_state": {"method": "r²SCAN", "program": "dft", "energy_above_hull_meV_per_atom": 82, "magnetic_order": "none"}, "notes_on_the_results": {"notes": ["On their own k-mesh, these sums have 0.38 states per eV and atom at the Fermi level."]}, "run_times": {"this_property": ["r²SCAN single point with band energies, 5 runs (4 atoms, 9×9×9 k-mesh): from 6 s (bands at 56 k-points) to 16 s (bands at 320 k-points) on 4 vCPUs, summing to 53 s.", "BoltzTraP2, band interpolation and Boltzmann transport, 3 runs (4 atoms, 5 bands): from 10 s (56 irreducible k-points) to 13 s (286 irreducible k-points) on 4 vCPUs, summing to 33 s.", "Together these used 5.7 vCPU-minutes."]}}